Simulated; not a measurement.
{"formula": "CuGaSe2", "space_group": "I-42d", "property": "the elastic constants, and the bulk, shear and Young's moduli, in HSE06+D3", "method": {"name": "small strains in HSE06, starting from the crystal as relaxed in HSE06+D3", "program": "dft", "run_in": "HSE06+D3", "as_run": ["The DFT code strained the relaxed crystal in HSE06+D3. Its stresses are corrected for a coarse k-mesh by runs of r²SCAN+rVV10."], "in_general": "The crystal is relaxed in HSE06, with D3 dispersion if its ground state is in HSE06+D3 or has layers, chains or molecules, and strained slightly along each independent direction, in its magnetic order. Each cell's atoms are relaxed on a coarse k-mesh, and r²SCAN's change of stress on a fine one corrects for that, except in magnetic, correlated or nearly gapless insulators. The moduli are Hill's means at 0 K. The DFT code relaxes the crystal and each strained cell's atoms, and gives the stresses. Our own scripts combine them and fit the constants."}, "notes": ["The DFT code strained the relaxed crystal in HSE06+D3. Its stresses are corrected for a coarse k-mesh by runs of r²SCAN+rVV10."], "values": {"bulk_modulus_in_HSE06+D3_in_GPa": 75, "shear_modulus_in_HSE06+D3_in_GPa": 32, "Young's_modulus_in_HSE06+D3_in_GPa": 83}, "structure": {"cell": {"a": 5.561, "c": 10.958}, "sites": [["Cu", "4a", 0, 0, 0], ["Ga", "4b", 0, 0, 0.5], ["Se", "8d", 0.2494, 0.25, 0.125]], "relaxed_in": "HSE06+D3", "starting_structure": "a measured one from the Crystallography Open Database"}, "notes_on_the_results": {"notes": ["Elastic constants in GPa (atoms relaxed under strains of about 1%, x along a and y in the plane of a and b): C₁₁ = 100, C₁₂ = 60.9, C₁₃ = 62.4, C₃₃ = 101, C₄₄ = 44.0, C₆₆ = 44.1.", "A polycrystal, by Hill's mean: bulk modulus 74.9 GPa, shear modulus 31.7 GPa, Young's modulus 83.3 GPa, Poisson's ratio 0.31.", "Held at the hybrid's lattice and not its own, and with its atoms relaxed, r²SCAN+rVV10 gives a bulk modulus of 78.9 GPa and a shear modulus of 32.1 GPa."]}, "run_times": {"this_calculation": ["r²SCAN+rVV10 relaxation in a fixed cell for the elastic constants, 5 runs (8 atoms, 392 k-points): from 37 s (3 steps) to 85 s (5 steps) on 16 vCPUs, summing to 5.0 min.", "HSE06+D3 relaxation in a fixed cell for the elastic constants, 4 runs (8 atoms, 75 k-points): from 88 s (2 steps) to 3.9 min (4 steps) on 16 vCPUs (AMD EPYC), summing to 11 min.", "r²SCAN+rVV10 single point for the elastic constants, 6 runs (8 atoms): from 13 s (75 k-points) to 32 s (392 k-points) on 4 vCPUs (Intel Xeon), summing to 2.1 min.", "r²SCAN+rVV10 single point for the elastic constants, 2 runs (8 atoms, 392 k-points): 15 to 34 s each on 16 vCPUs (Intel Xeon).", "Together these used 4.6 vCPU-hours."]}}